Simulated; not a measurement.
{"formula": "TiFeAs", "space_group": "P4/nmm", "property": "optical response and colour of a metal", "method": {"name": "r²SCAN", "program": "dft", "known_error": "In our tests on 21 metals, its reflectance near 633 nm missed the measured one by 4 percentage points in the median, but by 19 to 28 in copper, TiN and AuAl₂, and in an earlier test by 38 in VN."}, "notes": ["The spectrum is that of independent particles, without local fields or spin–orbit coupling. The free electrons' damping isn't calculated, but taken as 0.1 eV. The transitions between bands are smeared by 0.1 eV, and their lifetimes, which would smooth peaks and dips, are left out.", "A reflectance is a flat surface's at normal incidence, and the colour is that of its mirror reflection in daylight. They and ε are means over polarisations. The film is free-standing and has that mean ε, and the sunlight is AM1.5G. The sphere is far smaller than the wavelength, and a value for a range is a mean over photon energy.", "These are the figures of the magnetic order that is given, and can change much with that order. The plasma energy and colour can be far off if the moments are false.", "The remaining notes are on the crystal's structure and ground state.", "r²SCAN puts the magnetic metals Cr, Fe and Co too low in energy beside many of their compounds, so one that has been made can seem unstable, most of all where that element is among its competing phases.", "In square sheets of Fe in tetrahedra, r²SCAN gives moments that are too large, and often a gap. Real crystals with such sheets are mostly metals, with smaller moments or, as in FeSe and LiFeAs, no magnetic order.", "r²SCAN can give a metal moments that are too large, or that the real one lacks, and can choose the wrong order."], "caution": "Some of these results are doubtful; see the notes after them.", "structure": {"origin_choice": 2, "cell": {"a": 3.603, "c": 6.619}, "sites": [["Ti", "2c", 0.25, 0.25, 0.348], ["Fe", "2a", 0.75, 0.25, 0], ["As", "2c", 0.25, 0.25, 0.7379]], "relaxed_in": "r²SCAN", "starting_structure": "a calculated one from the Alexandria database"}, "values": {"unscreened_plasma_energy_of_free_electrons_eV": null, "polarisation_of_plasmon_and_onset": "none, as they are those of the mean ε", "lowest_plasmon_eV": null, "interband_onset_eV": null, "reflectance_percent": {"450 nm": 51, "550 nm": 55, "633 nm": 59, "650 nm": 60}, "permittivity_at_633_nm": {"ε1": -3.1, "ε2": 24}, "interband_ε2": {"0.5 eV": 47, "0.75 eV": 56, "1 eV": 50, "1.25 eV": 42, "1.5 eV": 36, "2 eV": 23, "3 eV": 11, "5 eV": 8.0}, "plasmonic_quality_−ε1/ε2_at_633_nm": 0.13, "colour_CIELAB": {"L*": 79, "a*": 2, "b*": 5, "C*": 6}, "sunlight_absorbed_by_an_opaque_piece_percent": 41, "daylight_through_a_10_nm_film_percent": 24, "width_of_hyperbolic_range_eV": 0.0, "absorption_of_a_small_sphere_in_water_um2_per_um3": {"400 to 700 nm": 17, "700 to 1350 nm": 3.8}, "mean_interband_ε2_from_800_to_2500_nm": 48}, "ground_state": {"method": "r²SCAN", "program": "dft", "energy_above_hull_meV_per_atom": 26, "magnetic_order": "antiferromagnetic"}, "notes_on_the_results": {"notes": ["In this method it is a semimetal, whose few free carriers depend on how the Fermi level is smeared. Their plasma energy comes out about 1.4 eV (1.6 across c and 1.1 along c), which is too rough to count as a value, and the plasmon gets none either.", "Up to 8 eV, the mean ε₂ of the transitions between bands has local peaks of 57 at 0.7 eV and 10 at 5.7 eV. It is already over 1 at 0.3 eV, the lowest energy that is looked at, so no onset is given.", "At 633 nm, depending on the polarisation, it reflects 61% across c and 57% along c, a contrast of 4 points.", "The absorption of a small sphere of it in water has no strong, clear peak between 0.5 and 5 eV, but rises to 37 μm² per μm³ by 5 eV. The sphere's plasmon needs ε₁ near −3.5 and a small ε₂.", "From 1.02 eV to 1.52 eV, ε₁ is negative for one polarisation and positive for another, and that is the widest of several such stretches. But to count as hyperbolic it has to be larger in size than ε₂ in both, and no such range is 0.05 eV wide. Within that stretch it comes nearest at 1.38 eV, where ε is 7.8 + 42i across c and −7.4 + 39i along c."]}, "run_times": {"this_property": ["r²SCAN single point with independent-particle optics (12 atoms, 512 k-points, 128-point k-mesh for the optics, 182 bands, k·p interpolation between the k-points, spin-polarised): 61 s on 16 vCPUs (AMD EPYC)."]}}